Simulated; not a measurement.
{"material": "amorphous Fe₇₆B₂₄", "nominal_atomic_percent": {"B": 24.0, "Fe": 76.0}, "how_its_cells_were_made": "The learned potential PET-OMat-S 1.0 cooled 4 melts of about 100 atoms (starting temperature 2300 to 2600 K) at 63 to 71 K/ps, with its pressure corrected to DFT's, to 45% of their starting temperature, and then to 300 K in a few ps. VASP, in r²SCAN at one k-point, with collinear spin from a ferromagnetic start, then relaxed each glass's atoms and volume at 0 K. So fast a quench leaves more disorder than a real glass has, and the composition may really crystallise or unmix.", "cell": "Number 1 of 4. One cell's values scatter about the glass's.", "atoms_in_the_cell": {"B": 24, "Fe": 76}, "structure": {"method": "A learned potential's quench, relaxed in r²SCAN by VASP.", "cubic_cell_side_angstrom": 10.091, "positions_angstrom": {"B": [[7.86, 6.2, 5.07], [5.44, 5.43, 7.11], [9.67, 3.34, 4.58], [6.89, 2.27, 7.28], [0.43, 1.67, 7.42], [0.59, 2.13, 9.27], [5.12, 4.92, 5.38], [3.6, 7.43, 2.25], [2.76, 6.9, 8.44], [7.96, 3.73, 2.14], [8.96, 0.86, 2.63], [9.67, 6.25, 2.7], [0.26, 9.29, 0.4], [2.08, 4.0, 7.57], [2.81, 3.66, 4.21], [6.01, 1.83, 2.96], [8.18, 0.49, 5.25], [2.81, 0.18, 4.47], [7.63, 0.59, 10.01], [5.67, 9.04, 4.98], [4.36, 4.91, 0.25], [7.78, 8.33, 7.64], [2.95, 0.22, 7.7], [6.56, 8.05, 1.21]], "Fe": [[7.5, 7.24, 9.54], [2.24, 1.89, 3.41], [9.18, 9.19, 3.81], [7.73, 7.28, 3.0], [6.4, 2.12, 9.38], [7.29, 0.25, 7.27], [0.79, 7.73, 9.02], [8.74, 1.65, 8.51], [5.86, 6.81, 5.19], [2.86, 4.01, 1.98], [7.84, 2.47, 3.88], [1.34, 5.8, 7.54], [5.39, 6.21, 1.43], [1.06, 4.68, 3.77], [4.88, 3.24, 4.08], [8.19, 9.28, 1.37], [6.2, 1.51, 5.48], [9.56, 7.32, 6.94], [9.32, 5.65, 9.07], [4.55, 8.34, 0.69], [8.68, 4.83, 3.65], [7.05, 0.04, 3.54], [3.67, 4.96, 8.35], [2.84, 6.33, 0.46], [8.87, 9.26, 9.07], [3.56, 1.97, 5.65], [4.19, 2.95, 9.75], [4.24, 1.91, 1.83], [5.9, 3.73, 1.51], [3.51, 8.12, 4.35], [1.72, 3.91, 9.77], [1.28, 8.91, 4.57], [2.52, 2.19, 8.13], [0.76, 10.07, 2.32], [3.24, 4.51, 5.97], [6.21, 9.29, 9.29], [1.67, 0.68, 6.16], [1.59, 7.15, 2.75], [1.75, 6.46, 5.29], [8.74, 3.52, 0.16], [3.73, 8.66, 8.52], [5.76, 8.38, 7.08], [0.52, 5.11, 1.3], [3.83, 5.7, 3.72], [5.13, 3.33, 7.15], [2.13, 8.62, 0.68], [5.02, 6.74, 8.94], [0.01, 1.21, 4.46], [7.85, 3.93, 7.93], [9.75, 7.45, 1.06], [4.0, 9.59, 6.08], [3.8, 0.48, 9.9], [9.49, 4.96, 6.07], [3.22, 9.67, 2.39], [1.25, 3.1, 5.8], [8.78, 2.28, 6.2], [1.8, 8.35, 6.91], [6.32, 5.17, 3.5], [7.04, 4.25, 5.71], [1.18, 0.11, 8.78], [9.7, 7.0, 4.54], [4.71, 0.5, 3.89], [4.98, 0.96, 7.76], [1.93, 1.69, 0.86], [9.6, 1.06, 0.56], [9.61, 9.77, 6.7], [5.48, 8.15, 3.05], [7.94, 5.59, 1.29], [7.52, 1.82, 1.57], [7.65, 8.42, 5.47], [0.13, 3.63, 7.97], [7.37, 6.28, 7.25], [3.82, 6.83, 6.57], [10.02, 2.79, 2.33], [5.81, 0.15, 1.42], [6.27, 4.81, 9.35]]}}, "density": {"method": "The volume that VASP's r²SCAN gave after the learned potential's quench.", "known_error": "Against 31 measured amorphous metals it was 3% high on average, and its root-mean-square error in a change was 9%.", "g_per_cm3": 7.28}}